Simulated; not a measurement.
{"formula": "Zn2PN3", "space_group": "Cmc2_1", "property": "surface energy and band edges", "of": {"face": "(0 0 1)", "terminations": ["N, with 2 N at 0.35 Å beneath it as cut", "Zn2P, with 2 N at 0.45 Å beneath it as cut"]}, "method": {"name": "r²SCAN on a slab", "program": "dft"}, "notes": ["The cut breaks 7.9 Zn–N (2.01 Å) and 3.9 P–N (1.72 Å) bonds per nm², for the two new faces together.", "The slab's two sides differ, so its energy and stress are their means, and any pair of numbers is in the order of the terminations.", "The slab is bare and stoichiometric. A learned potential (PET-OMat) chose its cut.", "The remaining notes are on the crystal's structure and ground state.", "The gap in r²SCAN is typically 20 to 30% too narrow, by our tests."], "caution": "Some of these results are doubtful; see the notes after them.", "structure": {"cell": {"a": 9.329, "b": 5.448, "c": 4.931}, "sites": [["Zn", "8b", 0.1649, 0.1593, 0], ["P", "4a", 0, 0.3401, 0.4871], ["N", "4a", 0, 0.3811, 0.8335], ["N", "8b", 0.1445, 0.1958, 0.4043]], "relaxed_in": "r²SCAN", "starting_structure": "a calculated one from the Materials Project", "slab": {"atoms": 60, "thickness_A": 24.7, "surface_cell": {"a": 5.4, "b": 5.4, "gamma": 119.4}}}, "values": {"mean_surface_energy_J_per_m2": null, "ionisation_energy_eV": null, "electron_affinity_eV": null}, "ground_state": {"method": "r²SCAN", "program": "dft", "energy_above_hull_meV_per_atom": 0, "magnetic_order": "none"}, "notes_on_the_results": {"notes": ["As cut, the slab has an electric field inside, from a polar cut or from charge that passes between its sides, and it wasn't relaxed. Another termination of this face needn't have one. Such a field tilts a slab's levels, and makes its energy depend on its thickness. So its figures are unreliable, and none is given as a value."], "on_the_method": {"known_error": "None applies, since it gives no value."}}, "run_times": {"this_property": ["The learned potential PET-OMat, first guess at the structure, which DFT may not use (12 atoms): 13 s on 4 vCPUs (Intel Xeon).", "The learned potential PET-OMat, screening and relaxations of candidate slabs, 4 runs (at most 128 atoms): from 1.9 min (1 face) to 12 min (12 faces) on 16 vCPUs, summing to 19 min.", "r²SCAN relaxation in a fixed cell, 6 runs (cell with vacuum): from 28 s (36 atoms, 12 k-points, 4 steps) to 5.0 min (72 atoms, 8 k-points, 5 steps) on 16 vCPUs (AMD EPYC), summing to 12 min.", "r²SCAN single point, 9 runs: from 5 s (12 atoms, 80 k-points) to 68 s (48 atoms, 6 k-points, cell with vacuum) on 4 vCPUs, summing to 3.7 min.", "r²SCAN single point, 11 runs: from 13 s (36 atoms, 20 k-points, cell with vacuum) to 48 min (120 atoms, 60 k-points, cell with vacuum) on 16 vCPUs, summing to 70 min.", "r²SCAN single point with band energies, 3 runs (cell with vacuum): from 1.8 min (60 atoms, 20 k-points, bands at 28 k-points) to 4.7 min (72 atoms, 15 k-points, bands at 18 k-points) on 16 vCPUs (AMD EPYC), summing to 10 min.", "r²SCAN single point with band energies, 2 runs (12 atoms, bands at 1 k-point): 7 s (48 k-points) and 9 s (64 k-points) on 4 vCPUs.", "HSE06 single point, 4 runs: from 24 s (12 atoms, 48 k-points) to 6.4 min (48 atoms, 6 k-points, cell with vacuum) on 16 vCPUs (AMD EPYC), summing to 12 min.", "Together these used 33 vCPU-hours.", "These runs were for 5 cuts of its faces together."]}}